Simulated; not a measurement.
{"formula": "Pd8Zn2In", "space_group": "Immm", "property": "plasma frequency and Fermi velocity", "method": {"name": "r²SCAN", "program": "The DFT code and BoltzTraP2 26.3.1", "known_error": "In our tests on 28 metals, its plasma frequencies missed the measured ones by 13% in the median and were mostly too high, most of all in the magnets Fe and FeSn, at 1.7 and 2.6 times the measured."}, "notes": ["BoltzTraP2 interpolated the bands from 1513 irreducible k-points. The sums over the Fermi surface are at 300 K, without spin–orbit coupling. The plasma frequency is Drude's, unscreened. All electrons are taken to have one mean free path λ, which isn't calculated. Correlations that make electrons heavier are left out."], "values": {"plasma_frequency_eV": 4.16, "rms_fermi_velocity_1e5_m_per_s": 4.81, "resistivity_times_mean_free_path_1e-16_ohm_m2": 15.4, "lowest_plasma_frequency_eV": 4.04, "highest_plasma_frequency_eV": 4.28, "resistivity_times_mean_free_path_along_best_axis_1e-16_ohm_m2": 15.2, "resistivity_times_mean_free_path_along_worst_axis_1e-16_ohm_m2": 15.7}, "structure": {"cell": {"a": 4.131, "b": 6.757, "c": 12.191}, "sites": [["Pd", "4g", 0, 0.3023, 0], ["Pd", "4i", 0, 0, 0.1522], ["Pd", "8l", 0, 0.2195, 0.3385], ["Zn", "4j", 0.5, 0, 0.3095], ["In", "2b", 0, 0.5, 0.5]], "relaxed_in": "r²SCAN", "starting_structure": "a calculated one from the Alexandria database"}, "ground_state": {"method": "r²SCAN", "program": "dft", "energy_above_hull_meV_per_atom": 75, "magnetic_order": "none"}, "notes_on_the_results": {"notes": ["The plasma frequency is 4.28 eV along a, 4.16 along b and 4.04 along c, with a root mean square of 4.16. On their own k-mesh, these sums have 0.44 states per eV and atom at the Fermi level.", "The resistivity times λ is 15.2 × 10⁻¹⁶ Ω m² along b, 15.4 along c and 15.7 along a, with a harmonic mean of 15.4.", "The remaining notes are on the crystal's structure and ground state.", "Another structure of this formula, one from Alexandria in space group C2/m, lies 50 meV per atom below the crystal."]}, "run_times": {"this_property": ["r²SCAN single point with band energies, 8 runs (11 atoms, 300 k-points): from 17 s (bands at 93 k-points) to 38 s (bands at 756 k-points) on 16 vCPUs (Intel Xeon), summing to 3.6 min.", "BoltzTraP2, band interpolation and Boltzmann transport, 4 runs (11 atoms): from 10 s (7 bands, 93 irreducible k-points) to 31 s (8 bands, 1,513 irreducible k-points) on 4 vCPUs (AMD EPYC), summing to 65 s.", "Together these used 62 vCPU-minutes."]}}